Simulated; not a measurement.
{"formula": "Li2AuSn2", "space_group": "I4_1/amd", "property": "optical response and colour of a metal", "method": {"name": "r²SCAN", "program": "dft", "known_error": "In our tests on 21 metals, its reflectance near 633 nm missed the measured one by 4 percentage points in the median, but by 19 to 28 in copper, TiN and AuAl₂, and in an earlier test by 38 in VN."}, "notes": ["The spectrum is that of independent particles, without local fields or spin–orbit coupling. The free electrons' damping isn't calculated, but taken as 0.1 eV. The transitions between bands are smeared by 0.1 eV, and their lifetimes, which would smooth peaks and dips, are left out.", "A reflectance is a flat surface's at normal incidence, and the colour is that of its mirror reflection in daylight. They and ε are means over polarisations. The film is free-standing and has that mean ε, and the sunlight is AM1.5G. The sphere is far smaller than the wavelength, and a value for a range is a mean over photon energy. The dip is the lowest clear local minimum from 390 to 750 nm, and its place is only rough.", "r²SCAN puts the filled d bands of Au too high, so any transitions from them begin too low, in a true metal by some tenths of an eV.", "The lowest plasmon is taken as the first energy at which ε₁ rises through zero with an ε₂ under 2, or under 5 if that zero is sharp. The strongest peak of energy loss can lie far higher. Over 8 eV ε₁ often grazes zero, so the plasmon can be many eV wide, and another zero could have counted. Its energy hasn't been tested against measurement."], "values": {"unscreened_plasma_energy_of_free_electrons_eV": 4.72, "least_unscreened_plasma_energy_over_polarisations_eV": 4.14, "polarisation_of_plasmon_and_onset": "across c", "lowest_plasmon_eV": 12.26, "interband_onset_eV": null, "reflectance_percent": {"450 nm": 43, "550 nm": 34, "633 nm": 35, "650 nm": 37}, "permittivity_at_633_nm": {"ε1": 0.72, "ε2": 7.4}, "dip_in_reflectance": {"wavelength_nm": 590, "reflectance_percent": 31}, "interband_ε2": {"0.5 eV": 79, "0.75 eV": 26, "1 eV": 19, "1.25 eV": 12, "1.5 eV": 9.1, "2 eV": 7.0, "3 eV": 16, "5 eV": 5.3}, "colour_CIELAB": {"L*": 65, "a*": 4, "b*": -10, "C*": 11}, "sunlight_absorbed_by_an_opaque_piece_percent": 45, "daylight_through_a_10_nm_film_percent": 45, "width_of_hyperbolic_range_eV": 0.0, "absorption_of_a_small_sphere_in_water_um2_per_um3": {"400 to 700 nm": 16, "700 to 1350 nm": 10}, "mean_interband_ε2_from_800_to_2500_nm": 23}, "structure": {"origin_choice": 2, "cell": {"a": 4.582, "c": 19.755}, "sites": [["Li", "8e", 0, 0.25, 0.0511], ["Au", "4a", 0, 0.75, 0.125], ["Sn", "8e", 0, 0.25, 0.202]], "relaxed_in": "r²SCAN", "starting_structure": "a calculated one from the Materials Project"}, "ground_state": {"method": "r²SCAN", "program": "dft", "energy_above_hull_meV_per_atom": 0, "magnetic_order": "none"}, "notes_on_the_results": {"notes": ["The free electrons' plasma energy is 4.72 eV (5.0 across c and 4.1 along c). The plasmon is given for light polarised across c, where the crystal conducts best. That polarisation's ε₁ first rises through zero at 1.93 eV, but with an ε₂ of 8.6 that is too damped to count as a plasmon. The lowest zero that is sharp, or has little loss, is the plasmon at 12.26 eV.", "Up to 8 eV, the mean ε₂ of the transitions between bands has a local peak of 17 at 3.2 eV. For light polarised across c, the ε₂ of the transitions between bands is already over 1 at 0.3 eV, the lowest energy that is looked at, so no onset is given. A clear window, in which it stays under 1 just above the plasmon, is looked for only where the plasmon lies under 5 eV.", "At 633 nm, by axis, ε is 0.31 + 8.4i across c and 1.5 + 5.3i along c. Depending on the polarisation, it reflects 39% across c and 27% along c, a contrast of 12 points.", "Between 0.5 and 5 eV, a small sphere of it in water absorbs with its most prominent peak at 1.79 eV, where its cross-section for each volume is 24 μm² per μm³ and ε is −2.1 + 5.4i for the polarisation that absorbs most. By 5 eV that cross-section has risen further, to 88. The sphere's plasmon needs ε₁ near −3.5 and a small ε₂.", "From 3.27 eV to 3.52 eV, ε₁ is negative for one polarisation and positive for another. But to count as hyperbolic it has to be larger in size than ε₂ in both, and no such range is 0.05 eV wide. Within that stretch it comes nearest at 3.34 eV, where ε is 1.7 + 15i across c and −2.1 + 18i along c."]}, "run_times": {"this_property": ["r²SCAN single point with independent-particle optics (10 atoms, 392 k-points, 60 empty bands): 18 min on 4 vCPUs (AMD EPYC)."]}}